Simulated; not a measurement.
{"formula": "ZrCrZn11", "space_group": "C2/m", "property": "relaxed structure and formation energy", "method": {"name": "r²SCAN", "program": "dft", "known_error": "On magnetic metals in our tests, it missed measured formation enthalpies by 0.08 eV per atom and volumes by 2% on average. Its competing phases and elements may have used any of our builds. Put on one zero, their energies agreed within 0.13 meV per atom in nine of ten, but about one magnetic run in fifty ended in another state."}, "notes": ["A learned potential took the relaxation's first steps, and DFT finished it. No distortion of lower symmetry was looked for, except any that an order of spins or orbitals brings, so the crystal may be unstable against one.", "The hull is built from a list of measured and predicted phases of these elements, in the same method. Most of those were relaxed by a learned potential and then loosely by DFT, which in a few left the potential's cell as it was.", "In our tests the cohesive energies of 22 transition metals missed by 0.4 eV per atom on average, and a compound carries its elements' errors in proportion.", "The states at the Fermi level are averaged over about 0.1 eV.", "A label such as Zn1 counts that element's sites, in the structure's order.", "Our list of phases has no other structure of this formula, so none was compared.", "r²SCAN puts the magnetic metals Cr, Fe and Co too low in energy beside many of their compounds, so one that has been made can seem unstable, most of all where that element is among its competing phases. In our tests, the formation energies of CoSb, Co₂P, Zr₂Co, HfCo₂, FeGe, FeSi and Cr₃Si lay about 0.1 to 0.2 eV per atom above measured ones, but those of Pt's alloys with Cr or Fe (CrPt₃, FePt, FePt₃ and Fe₃Pt) lay about as far below.", "r²SCAN can give a metal moments that are too large, or that the real one lacks, and can choose the wrong order."], "values": {"formation_energy_eV_per_atom": -0.11, "energy_above_hull_meV_per_atom": 57, "cohesive_energy_eV_per_atom": 2.06, "band_gap_eV": 0.0, "states_at_fermi_level_per_eV_per_atom": 0.26, "unenhanced_sommerfeld_coefficient_mJ_per_K2_per_mol_of_atoms": 0.6, "density_g_per_cm3": 7.44, "volume_Å3_per_atom": 14.81, "magnetic_order": "antiferromagnetic", "kind_of_order_is_decided_in_this_method": true, "net_moment_μB_per_formula_unit": 0.0, "dimensions_of_bonding": 3, "is_polar": false, "nearest_neighbours_Å": {"Zn–Zn": 2.52, "Cr–Zn": 2.56, "Zr–Zn": 3.03}, "neighbours": {"Zr": "18 Zn at 3.03 to 3.35 Å and 2 Cr at 3.31 Å", "Cr": "10 Zn (4 at 2.56, 2 at 2.57 and 4 at 2.63 Å) and 2 Zr at 3.31 Å [icosahedron]", "Zn1": "8 Zn (4 at 2.53 and 4 at 2.68 Å), 2 Cr at 2.57 Å and 2 Zr at 3.35 Å [icosahedron]", "Zn2": "10 Zn at 2.52 to 2.67 Å and 2 Zr at 3.31 Å [icosahedron]", "Zn3": "9 Zn at 2.52 to 2.86 Å, 1 Cr at 2.56 Å and 2 Zr at 3.15 and 3.17 Å [distorted icosahedron]", "Zn4": "11 Zn at 2.60 to 3.16 Å, 1 Cr at 2.63 Å and 1 Zr at 3.03 Å"}, "lowest_mixture_of_other_formulas": [{"formula": "Zr5Zn39", "space_group": "C2/m", "share_of_atoms": 0.483, "formation_energy_eV_per_atom": -0.203, "structure_is_from": "the Materials Project"}, {"formula": "ZrZn12", "space_group": "I4/mmm", "share_of_atoms": 0.286, "formation_energy_eV_per_atom": -0.151, "structure_is_from": "Alexandria"}, {"formula": "CrZn2", "space_group": "P6_3/mmc", "share_of_atoms": 0.231, "formation_energy_eV_per_atom": -0.114, "structure_is_by_analogy": true}], "energy_above_that_mixture_meV_per_atom": 57}, "structure": {"cell": {"a": 5.147, "b": 12.188, "c": 6.623, "beta": 112.05}, "sites": [["Zr", "2a", 0, 0, 0], ["Cr", "2c", 0, 0, 0.5], ["Zn", "2d", 0, 0.5, 0.5], ["Zn", "4e", 0.25, 0.25, 0], ["Zn", "8j", 0.1052, 0.3933, 0.2119], ["Zn", "8j", 0.1669, 0.1751, 0.3493]], "relaxed_in": "r²SCAN", "before_relaxation": {"source": "a calculated one from the Alexandria database", "space_group": "C2/m", "cell": {"a": 5.239, "b": 12.361, "c": 6.65, "beta": 112.11}, "sites": [["Zr", "2a", 0, 0, 0], ["Cr", "2c", 0, 0, 0.5], ["Zn", "2d", 0, 0.5, 0.5], ["Zn", "4e", 0.25, 0.25, 0], ["Zn", "8j", 0.1086, 0.3938, 0.2124], ["Zn", "8j", 0.1626, 0.1732, 0.3507]]}}, "notes_on_the_results": {"notes": ["The formation energy is relative to ω-Zr (lower in r²SCAN than its usual form), antiferromagnetic bcc Cr and hcp Zn."]}, "run_times": {"relaxation_and_ground_state": ["The learned potential PET-OMat, first guess at the structure, which DFT may not use (13 atoms): 12 s on 4 vCPUs (AMD EPYC).", "r²SCAN single point (13 atoms, 48 k-points, spin-polarised): 21 s on 4 vCPUs (Intel Xeon).", "r²SCAN single point, 10 runs (spin-polarised): from 10 s (13 atoms, 240 k-points, light settings) to 80 s (26 atoms, 280 k-points) on 16 vCPUs, summing to 5.7 min.", "r²SCAN relaxation, 2 runs (spin-polarised): 22 s (13 atoms, 240 k-points, 6 steps) and 80 s (26 atoms, 120 k-points, 4 steps) on 16 vCPUs (AMD EPYC).", "r²SCAN single point with band energies (26 atoms, 280 k-points, bands at 364 k-points, spin-polarised): 3.4 min on 16 vCPUs (AMD EPYC).", "Together these used 2.9 vCPU-hours."]}}